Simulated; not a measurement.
{"formula": "PbYIO6", "space_group": "P-31c", "property": "lattice thermal conductivity", "of": {"temperature_K": 300}, "method": {"name": "harmonic phonons by finite displacements in r²SCAN", "program": "Our DFT code for the forces and phonopy 4.13 for the interpolation, with our own scripts for the force constants and sums", "known_error": "In our tests of r²SCAN, 11 of 136 crystals with a measured structure had an imaginary mode, and in 7 crystals whose lowest mode was at 20i to 73i cm⁻¹, VASP's lay within 9 cm⁻¹ of it."}, "notes": ["The vibrations are calculated without spin–orbit coupling, which can shift them with such heavy atoms.", "The remaining notes are on the crystal's structure and ground state.", "The gap in r²SCAN is typically 20 to 30% too narrow, by our tests."], "caution": "Some of these results are doubtful; see the notes after them.", "values": {"conductivity_W_per_m_K": null}, "structure": {"cell": {"a": 5.644, "c": 10.079}, "sites": [["Pb", "2b", 0, 0, 0], ["Y", "2c", "1/3", "2/3", 0.25], ["I", "2d", "2/3", "1/3", 0.25], ["O", "12i", 0.0498, 0.399, 0.644]], "relaxed_in": "r²SCAN", "starting_structure": "a calculated one from the Alexandria database"}, "ground_state": {"method": "r²SCAN", "program": "our DFT code", "energy_above_hull_meV_per_atom": 37, "magnetic_order": "none"}, "notes_on_the_results": {"notes": ["No conductivity was calculated, since the Boltzmann equation needs every phonon to be real.", "There are imaginary modes at 1 of the 4 wavevectors that were calculated. The lowest calculated mode is 37i cm⁻¹ at M. It has 46% of its kinetic energy on Pb, 37% on Y and 15% on O. Y moves furthest. So the crystal would distort at 0 K, unless zero-point motion prevents it. Heat can make such a structure stable, which harmonic phonons can't show."]}, "run_times": {"this_property": ["Our DFT code, r²SCAN single point (18 atoms, 96 k-points): 13 s on 4 vCPUs (Intel Xeon).", "Our DFT code, r²SCAN single point, 47 runs: from 15 s (18 atoms, 96 k-points) to 60 s (36 atoms, 48 k-points) on 16 vCPUs, summing to 29 min.", "Our DFT code, r²SCAN DFPT permittivity and Born charges with their ground state (18 atoms, 75 k-points, further k-points of its own for the field's response): 26 s on 16 vCPUs (AMD EPYC).", "phonopy, phonon spectrum and thermal properties from given force constants (18 atoms): 5 s on 4 vCPUs (AMD EPYC).", "phonopy, phonon density of states from given force constants (18 atoms): 3 s on 4 vCPUs (AMD EPYC).", "Together these used 7.9 vCPU-hours."]}}